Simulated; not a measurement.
{"formula": "Sb3TeS6", "space_group": "P2_1/m", "property": "orbital make-up of the electronic states", "method": {"name": "r²SCAN+rVV10, with Löwdin's projections of the states", "program": "our DFT code", "known_error": "In our tests on 61 crystals, our DFT code and VASP agreed within 0.05 eV on a centre and 1 point on a share nine times in ten, but another choice of orbitals often changes a share by 10 to 60% of itself, and typically moves a centre by 0.1 eV, or by 0.3 for an early metal's d and 0.7 for a metal's p."}, "notes": ["Our DFT code projects the states on free atoms' orbitals, made orthogonal by Löwdin's method, and our own script averages over energy, so counts and shares are approximate.", "A shell's centre is the mean energy of the middle 80% of its filled states, over all its element's atoms, and its marks are the means around their 10% and 90% points. Its count includes its share of the bonds, so a formally empty shell has one too.", "Energies are from the Fermi level, and states are counted down to −17 eV. A shell may have gaps between its marks, so its centre is a mean and needn't be a level. Weight in a distant band can pull a mark far out, and the centre too.", "Densities of states are of both spins, and are converged to about 5%, except beside narrow peaks and in dips. Those at the Fermi level are averaged over about 0.1 eV, so beside a steep edge they take in its tail.", "The rest of the states lies in shells that aren't named, such as most elements' outer s, or in no orbital, as between the atoms.", "These states are calculated without spin–orbit coupling, which would split Sb 5p and Te 5p."], "structure": {"cell": {"a": 12.329, "b": 4.098, "c": 11.532, "beta": 114.3}, "sites": [["Sb", "2e", 0.0634, 0.25, 0.3544], ["Sb", "2e", 0.4018, 0.25, 0.8579], ["Sb", "2e", 0.6397, 0.25, 0.5379], ["Te", "2e", 0.8431, 0.25, 0.016], ["S", "2e", 0.0443, 0.25, 0.8927], ["S", "2e", 0.2386, 0.25, 0.2982], ["S", "2e", 0.4353, 0.25, 0.0828], ["S", "2e", 0.4885, 0.25, 0.6277], ["S", "2e", 0.762, 0.25, 0.1745], ["S", "2e", 0.8737, 0.25, 0.4983]], "relaxed_in": "r²SCAN+rVV10", "starting_structure": "a calculated one from the Alexandria database"}, "values": {"filled_shells": {"Sb 5s": {"electrons_per_atom": 1.9, "centre_eV": -9.17, "lower_mark_eV": -14.3, "upper_mark_eV": -2.0}, "Sb 5p": {"electrons_per_atom": 2.3, "centre_eV": null, "lower_mark_eV": null, "upper_mark_eV": -2.7}, "Te 5s": {"electrons_per_atom": 1.9, "centre_eV": -12.6, "lower_mark_eV": -16.3, "upper_mark_eV": -5.6}, "Te 5p": {"electrons_per_atom": 3.3, "centre_eV": null, "lower_mark_eV": null, "upper_mark_eV": -1.4}, "S 3p": {"electrons_per_atom": 4.6, "centre_eV": -3.8, "lower_mark_eV": -7.2, "upper_mark_eV": -1.8}}, "states_at_the_fermi_level_per_eV_per_atom": 0.045, "mean_states_per_eV_per_atom_in_ranges_from_the_fermi_level": {"−1.5 to 0 eV": 0.19, "−0.3 to 0 eV": 0.042, "0 to 0.3 eV": 0.14, "0 to 1.5 eV": 0.41}, "shares_at_the_fermi_level_percent": {"Te 5p": 42, "S 3p": 31, "Sb 5p": 11, "Te 5s": 3, "Sb 5s": 1, "the rest": 13}, "states_at_the_fermi_level_per_eV_per_atom_of_its_element": {"Sb 5s": 0.001, "Sb 5p": 0.017, "Te 5s": 0.012, "Te 5p": 0.19, "S 3p": 0.023}}, "ground_state": {"method": "r²SCAN+rVV10", "program": "our DFT code", "energy_above_hull_meV_per_atom": 102, "magnetic_order": "none"}, "notes_on_the_results": {"notes": ["Part of Sb 5p lies far down, among the s bands, which pull its lower mark down to −13.2 eV, and can pull its centre too, which comes out at −5.46 eV, so neither is given as a value.", "Part of Te 5p lies far down, among the s bands, which pull its lower mark down to −11.6 eV, and can pull its centre too, which comes out at −5.29 eV, so neither is given as a value.", "Within 1.5 eV of the Fermi level the density of states, per eV and atom and averaged over about 0.1 eV, is highest (0.67) at +1.20 eV. Within 1.5 eV of the Fermi level it is lowest (0.041) at −0.25 eV."]}, "run_times": {"this_property": ["Our DFT code, r²SCAN+rVV10 single point with density of states (20 atoms, 144 k-points, 672-point k-mesh for the density of states): 1.8 min on 16 vCPUs (AMD EPYC)."]}}